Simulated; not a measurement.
{"formula": "SrCo2Al9", "space_group": "P6/mmm", "property": "dilute substitutional solute", "of": {"solute": "Bi"}, "method": {"name": "r²SCAN supercell, relaxed in a fixed cell and corrected for its strain", "program": "dft", "known_error": "In pure non-magnetic metals, plain r²SCAN missed 22 measured heats of solution by 0.13 eV on average and up to 0.5, 32 changes of volume by 0.6 Å³ and up to 3.8, with transition metals' the worst, and 18 bindings with a vacancy by 0.07 eV and up to 0.2, and all three heats at saturation were 0.3 to 0.7 eV too high; no compound was checked."}, "notes": ["One atom of Bi took the place of one of Al or Sr or Co in a supercell of 72 atoms that repeats every 11.1 Å, and the atoms were relaxed in the fixed cell. Each of four unlike sites was calculated.", "Only the kinds of vacancy beside the solute were calculated, and the host's commonest may be another.", "An element's sites are numbered in the order in which the structure lists them."], "structure": {"cell": {"a": 7.85, "c": 3.899}, "sites": [["Sr", "1a", 0, 0, 0], ["Co", "2c", "1/3", "2/3", 0], ["Al", "3f", 0.5, 0, 0], ["Al", "6m", 0.2152, 0.4304, 0.5]], "relaxed_in": "r²SCAN", "starting_structure": "a calculated one from the Materials Project"}, "values": {"replaces": "Al", "site": ["Al", "6m", 0.2152, 0.4304, 0.5], "heat_of_solution_from_its_element_eV": 0.9, "chemical_potential_of_the_replaced_atom_for_that_heat_from_its_element_eV": -0.35, "replaces_at_saturation": "Sr", "heat_of_solution_at_saturation_eV": 1.48, "change_of_volume_Å3_per_solute_atom": 10.1, "strongest_binding_with_a_neighbouring_vacancy_that_is_not_rare_at_that_chemical_potential_eV": 0.14, "that_vacancy_is_of": "Co"}, "ground_state": {"method": "r²SCAN", "program": "dft", "energy_above_hull_meV_per_atom": 0, "magnetic_order": "none"}, "notes_on_the_results": {"notes": ["Its heat of solution on Al2 is 0.90 eV, counted from rhombohedral Bi (space group R-3m). That is for the growth of the host that favours the solute most, with a chemical potential, counted from the element at 0 K, of −0.35 eV for Al, in equilibrium with solid CoAl from the Materials Project and solid Sr₇Al₁₀ (structure by analogy). The heat would be 1.05 eV on Sr, 2.40 eV on Al1 and 4.13 eV on Co, in the growth that favours each. So those differences needn't be site preferences. The Bi prefers the site of Al2 to that of Sr by 1.62 eV where the host is grown poorest in Al, the site of Sr to that of Al2 by 0.20 eV where it is poorest in Sr, and the site of Al2 to that of Sr by 0.18 eV where it is poorest in Co. At saturation the heat on Sr is 1.48 eV, with chemical potentials, counted from the elements at 0 K, of −0.43 eV for Bi and −1.68 eV for Sr, in equilibrium with solid Co₂Al₉ from the Materials Project, solid CoAl₃ (structure by analogy) and solid Sr₃AlBi₃ (structure by analogy). That heat depends on how stable solid CoAl₃ and solid Sr₃AlBi₃ really are, for which only a predicted structure was used. The higher the heat at saturation, the less dissolves.", "With the Bi on Al2, relaxing moves the nearest atoms: 2 Co by 0.02 Å inwards; 8 Al by 0.12 Å outwards on average. The Bi ends 0.28 Å off the site, and as nearest neighbours has 2 Co at 2.69 Å and 8 Al at 2.96 to 3.10 Å. By the cell's stress and the host's bulk modulus, each atom of Bi would swell the crystal by 10.1 Å³, or 58% of a mean atom's volume. For the fixed cell's strain, 0.02 eV has been taken off its energy there. This state has no moments, and no run started with one on the solute.", "On Sr the Bi would change the volume by +0.4 Å³, ends 0.84 Å off the site, and has 6 Al at 3.16 Å and 1 Sr at 3.25 Å. On Al1 it would change the volume by +15.6 Å³, and has 2 Co at 2.38 Å. On Co it would change the volume by +26.0 Å³, ends 2.13 Å off the site, and has 4 Al at 2.64 Å and 1 Sr at 3.08 Å.", "Its binding energy with a vacancy of Co at 2.53 Å is 0.14 eV, so they attract. There the Bi, which is on Al2, moves 0.14 Å away from the empty site. With other neighbours it is 0.80 eV for Al1 at 2.81 Å, 0.78 eV for Al2 at 2.93 Å and 0.55 eV for Al2 at 2.78 Å. Each is counted from the solute and the vacancy in cells of their own, with every cell corrected for its strain. A lone vacancy takes 1.50 eV on Co, 2.07 eV on Al2 and 2.28 eV on Al1, in the growth for which the heat of solution is given. A kind that takes over 0.3 eV more than the cheapest is rare, and its binding doesn't count.", "No site between the atoms was calculated. Each cell was relaxed again after the Bi, or a lone vacancy's neighbour, had been pushed 0.3 Å off its place, so that no symmetry could hold it. That lowered the cell's energy by 0.32 eV for the lone Bi on Sr and 2.03 eV for the lone Bi on Co, and the results above are for those forms. A lower form may still have been missed. Zero-point motion and the entropy of vibrations are left out."]}, "run_times": {"this_property": ["Choice of a supercell: 2 s on 16 vCPUs (AMD EPYC).", "r²SCAN single point (12 atoms, 1,050 k-points): 54 s on 16 vCPUs (AMD EPYC).", "r²SCAN single point, 28 runs: from 34 s (72 atoms, 3×3×3 k-mesh, spin-polarised) to 6.1 min (71 atoms, 175 k-points) on 16 vCPUs (AMD EPYC), summing to 64 min.", "r²SCAN relaxation in a fixed cell, 35 runs (3×3×3 k-mesh): from 19 s (72 atoms, 4 steps) to 3.0 min (72 atoms, 14 steps) on 16 vCPUs (AMD EPYC), summing to 38 min.", "Together these used 27 vCPU-hours.", "Its runs, timed or not, include those on the perfect crystal, but not any shared ones behind its elements' energies and its competing phases."]}}